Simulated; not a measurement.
{"formula": "C22H18", "space_group": "P-1", "property": "electric field gradients and quadrupole couplings", "method": {"name": "r²SCAN+rVV10", "program": "dft", "known_error": "In our tests on 74 crystals, 83 quadrupole couplings of various elements lay typically 10% from the measured ones, and within 25% four times in five, though small ones can be far off."}, "notes": ["The gradients are for atoms at rest. Vzz is the tensor's principal value of largest size. A coupling is the size of eQVzz/h, for the isotope's tabulated quadrupole moment Q (Stone, IAEA, INDC(NDS)-0833, 2021). A site's number counts its element's sites in the structure's order.", "Our tests had no ²H. Where water or a CH₃, NH₃ or NH₄ group turns, a measured coupling is an average, and can be far smaller.", "The remaining notes are on the crystal's structure and ground state.", "In a crystal of molecules, the gap in r²SCAN+rVV10 was typically 35 to 45% narrower than by G₀W₀ in our tests."], "caution": "Some of these results are doubtful; see the notes after them.", "structure": {"cell": {"a": 5.32, "b": 5.711, "c": 12.046, "alpha": 87.65, "beta": 76.59, "gamma": 66.63}, "sites": [["C", "2i", 0.0449, -0.0028, 0.3273], ["C", "2i", 0.0569, 0.3657, 0.2664], ["C", "2i", 0.0344, 0.7352, 0.6146], ["C", "2i", 0.0697, 0.0514, 0.1], ["C", "2i", 0.1071, 0.7518, 0.9538], ["C", "2i", 0.1363, 0.0993, 0.2067], ["C", "2i", 0.1771, 0.8023, 0.0516], ["C", "2i", 0.2723, 0.1766, 0.4026], ["C", "2i", 0.3515, 0.9086, 0.3441], ["C", "2i", 0.3644, 0.2757, 0.2833], ["C", "2i", 0.4435, 0.0081, 0.2251], ["H", "2i", 0.0608, 0.4508, 0.7646], ["H", "2i", 0.084, 0.1142, 0.6566], ["H", "2i", 0.1902, 0.5568, 0.9186], ["H", "2i", 0.2266, 0.6338, 0.5498], ["H", "2i", 0.314, 0.6458, 0.0921], ["H", "2i", 0.3272, 0.2085, 0.4806], ["H", "2i", 0.3679, 0.093, 0.8413], ["H", "2i", 0.4696, 0.7254, 0.3752], ["H", "2i", 0.4939, 0.3864, 0.2652]], "relaxed_in": "r²SCAN+rVV10", "starting_structure": "a measured one from the Crystallography Open Database"}, "values": {"sites": {"C1": {"Vzz_1e21_V_per_m2": -0.38, "asymmetry": 0.88}, "C2": {"Vzz_1e21_V_per_m2": -0.34, "asymmetry": 0.52}, "C3": {"Vzz_1e21_V_per_m2": -0.26, "asymmetry": 0.16}, "C4": {"Vzz_1e21_V_per_m2": 2.77, "asymmetry": 0.23}, "C5": {"Vzz_1e21_V_per_m2": 2.75, "asymmetry": 0.17}, "C6": {"Vzz_1e21_V_per_m2": 0.198, "asymmetry": 0.63}, "C7": {"Vzz_1e21_V_per_m2": 2.68, "asymmetry": 0.2}, "C8": {"Vzz_1e21_V_per_m2": -0.38, "asymmetry": 0.09}, "C9": {"Vzz_1e21_V_per_m2": -0.28, "asymmetry": 0.45}, "C10": {"Vzz_1e21_V_per_m2": -0.3, "asymmetry": 0.42}, "C11": {"Vzz_1e21_V_per_m2": -0.45, "asymmetry": 0.23}, "H1": {"Vzz_1e21_V_per_m2": 2.84, "asymmetry": 0.01, "Vzz_axis": "towards a neighbouring C", "isotope": "2H", "quadrupole_coupling_size_MHz": 0.196, "highest_NQR_line_MHz": 0.148}, "H2": {"Vzz_1e21_V_per_m2": 2.86, "asymmetry": 0.0, "Vzz_axis": "towards a neighbouring C", "isotope": "2H", "quadrupole_coupling_size_MHz": 0.197, "highest_NQR_line_MHz": 0.148}, "H3": {"Vzz_1e21_V_per_m2": 2.88, "asymmetry": 0.06, "Vzz_axis": "towards a neighbouring C", "isotope": "2H", "quadrupole_coupling_size_MHz": 0.199, "highest_NQR_line_MHz": 0.152}, "H4": {"Vzz_1e21_V_per_m2": 2.87, "asymmetry": 0.01, "Vzz_axis": "towards a neighbouring C", "isotope": "2H", "quadrupole_coupling_size_MHz": 0.198, "highest_NQR_line_MHz": 0.149}, "H5": {"Vzz_1e21_V_per_m2": 2.86, "asymmetry": 0.06, "Vzz_axis": "towards a neighbouring C", "isotope": "2H", "quadrupole_coupling_size_MHz": 0.198, "highest_NQR_line_MHz": 0.151}, "H6": {"Vzz_1e21_V_per_m2": 2.87, "asymmetry": 0.0, "Vzz_axis": "towards a neighbouring C", "isotope": "2H", "quadrupole_coupling_size_MHz": 0.199, "highest_NQR_line_MHz": 0.149}, "H7": {"Vzz_1e21_V_per_m2": 2.81, "asymmetry": 0.01, "Vzz_axis": "towards a neighbouring C", "isotope": "2H", "quadrupole_coupling_size_MHz": 0.194, "highest_NQR_line_MHz": 0.146}, "H8": {"Vzz_1e21_V_per_m2": 2.86, "asymmetry": 0.01, "Vzz_axis": "towards a neighbouring C", "isotope": "2H", "quadrupole_coupling_size_MHz": 0.198, "highest_NQR_line_MHz": 0.149}, "H9": {"Vzz_1e21_V_per_m2": 2.86, "asymmetry": 0.01, "Vzz_axis": "towards a neighbouring C", "isotope": "2H", "quadrupole_coupling_size_MHz": 0.197, "highest_NQR_line_MHz": 0.148}}}, "ground_state": {"method": "r²SCAN+rVV10", "program": "dft", "energy_above_hull_meV_per_atom": 421, "magnetic_order": "none"}, "notes_on_the_results": {"notes": ["Where the asymmetry is near 1, Vzz's sign and axis say little.", "The remaining notes are on the crystal's structure and ground state.", "Its volume ends 8% smaller than in the measured structure from which it began. The calculation leaves out thermal and zero-point expansion."]}, "run_times": {"this_property": ["r²SCAN+rVV10 single point with electric field gradients (40 atoms, 126 k-points): 16 s on 16 vCPUs (AMD EPYC)."]}}